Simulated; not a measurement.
{"formula": "CoRh2Se4", "space_group": "C2/m", "property": "electric field gradients and quadrupole couplings", "method": {"name": "r²SCAN", "program": "dft", "known_error": "These runs use the DFT code's usual PAW data, as the ground state did."}, "notes": ["The gradients are for atoms at rest. Vzz is the tensor's principal value of largest size. A coupling is the size of eQVzz/h, for the isotope's tabulated quadrupole moment Q (Stone, IAEA, INDC(NDS)-0833, 2021). A site's number counts its element's sites in the structure's order.", "The gradients are those of the magnetic state, whose order, uneven filling of the orbitals or slight distortion can give a site a gradient or an asymmetry that the structure's symmetry forbids. Where it makes a site's atoms differ, the largest is given. An NQR line leaves out the hyperfine field of that order, which would split it.", "The remaining notes are on the crystal's structure and ground state.", "A real form can lie above another if it is made at high pressure or temperature. DFT can also misrank two forms, as r²SCAN puts rutile above anatase, and hcp Co above bcc.", "A non-collinear magnetic order, of which none was calculated, may be lower.", "r²SCAN can give a metal moments that are too large, or that the real one lacks, and can choose the wrong order."], "caution": "Some of these results are doubtful; see the notes after them.", "structure": {"cell": {"a": 12.605, "b": 3.729, "c": 6.478, "beta": 121.22}, "sites": [["Co", "2a", 0, 0, 0], ["Rh", "4i", 0.2553, 0, 0.265], ["Se", "4i", 0.1293, 0, 0.4578], ["Se", "4i", 0.3688, 0, 0.0339]], "relaxed_in": "r²SCAN", "starting_structure": "a calculated one from the Materials Project"}, "values": {"sites": {"Co": {"Vzz_1e21_V_per_m2": 3.84, "asymmetry": 0.06, "Vzz_axis": "towards a neighbouring Rh", "isotope": "59Co", "quadrupole_coupling_size_MHz": 39.0, "highest_NQR_line_MHz": 8.35}, "Rh": {"Vzz_1e21_V_per_m2": 3.78, "asymmetry": 0.39}, "Se1": {"Vzz_1e21_V_per_m2": 4.46, "asymmetry": 0.61}, "Se2": {"Vzz_1e21_V_per_m2": 4.61, "asymmetry": 0.34}}}, "ground_state": {"method": "r²SCAN", "program": "dft", "energy_above_hull_meV_per_atom": 34, "magnetic_order": "antiferromagnetic"}, "notes_on_the_results": {"notes": ["By Löwdin's projections in the DFT code, Co's d orbitals hold 7.61 electrons, and dxy + dx²−y² − (dxz + dyz)/2 − dz² is +0.20, with z along the axis of Vzz. These counts move charge from anions to cations, so they compare only between sites with like neighbours, and to about 0.03 electron. A positive imbalance makes Vzz more positive, but uneven p orbitals, which aren't counted, often outweigh it.", "At Rh, Se1 and Se2, a coarser mesh of k-points may change the gradient by up to a quarter, or by 0.04 × 10²¹ V/m² where it is small.", "The remaining notes are on the crystal's structure and ground state.", "The crystal lies 34 meV per atom above another structure of this formula, one from our own calculations in space group Fd-3m.", "The ground state's bands, in r²SCAN, touch or overlap only slightly, and that functional can close a real gap."]}, "run_times": {"this_property": ["r²SCAN single point with electric field gradients (14 atoms, 800 k-points, spin-polarised): 2.1 min on 16 vCPUs (Intel Xeon).", "r²SCAN single point with electric field gradients on a coarser k-mesh as a check (14 atoms, 384 k-points, spin-polarised): 2.4 min on 16 vCPUs (Intel Xeon).", "r²SCAN single point (14 atoms, 175 k-points, spin-polarised): 49 s on 16 vCPUs (AMD EPYC).", "Together these used 84 vCPU-minutes."]}}